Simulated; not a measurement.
{"formula": "BaTbAgTe3", "space_group": "Cmcm", "property": "lattice thermal conductivity", "of": {"temperature_K": 600}, "method": {"name": "the phonons' Boltzmann equation with three-phonon, four-phonon and isotope scattering, and wave-like tunnelling between branches, on forces from r²SCAN+rVV10", "program": "Our DFT code, phono3py 4.13 and FourPhonon 1.3, with our own scripts for the force constants", "known_error": "In our tests near 300 K, some in PBEsol, crystals that were too anharmonic for this method or had imaginary modes came out at 0.3 to 4 times the measured value."}, "notes": ["The crystal is taken as perfectly ordered, and any mixing of its elements on one kind of site, as in a solid solution, would usually lower the conductivity, and greatly if their masses differ widely.", "An element's sites are numbered in the order in which the structure lists them.", "Wavevectors q are in the reciprocal axes of the conventional cell. After ≡ comes the shortest equivalent one.", "Our tests of these vibrations against measurement had no crystal with a partly filled 4f shell in the core.", "The values leave out spin–orbit coupling.", "The remaining notes are on the crystal's structure and ground state.", "Tb is calculated as trivalent, with its 4f electrons held in the core, so their moment and levels are left out. Its PAW file is pslibrary's, regenerated with an added f projector that was set by agreement with VASP.", "r²SCAN+rVV10 puts Cu's and Ag's filled d levels too high, so such a compound's gap is typically 0.6 to 1.1 eV too narrow, and can close.", "With spin–orbit coupling a gap in r²SCAN+rVV10 is usually too narrow, so it needn't be nearer the real one than the gap without.", "The ground state's values with spin–orbit coupling are our DFT code's without it, plus the changes that VASP finds in r²SCAN, since our DFT code can't add it with our PAW files that hold 4f electrons in the core."], "caution": "Some of these results are doubtful; see the notes after them.", "values": {"conductivity_W_per_m_K": null}, "structure": {"cell": {"a": 4.503, "b": 14.973, "c": 11.418}, "sites": [["Ag", "4c", 0, 0.4686, 0.25], ["Ba", "4c", 0, 0.755, 0.25], ["Tb", "4a", 0, 0, 0], ["Te", "4c", 0, 0.0799, 0.25], ["Te", "8f", 0, 0.3606, 0.0515]], "relaxed_in": "r²SCAN+rVV10", "starting_structure": "a calculated one from the Open Quantum Materials Database"}, "ground_state": {"method": "r²SCAN+rVV10", "program": "our DFT code", "energy_above_hull_meV_per_atom": 0, "magnetic_order_without_4f_moments": "none"}, "notes_on_the_results": {"notes": ["The conductivity isn't settled, since in displacements as large as thermal motion's at 600 K the cubic forces are 31.8% of the harmonic ones, and we trust force constants of the lattice at rest only up to 30%. Its phonons' widths are on average 5.5% of their frequencies. The fitted force constants give no imaginary phonon.", "The solution itself came to 0.71 W/(m K), as a mean over directions. That and the figures below may be far off, and count as no values. In our tests, crystals that were too anharmonic mostly came out at 0.4 to 0.9 times their measured conductivities, but CuI at 4 times. The force constants were fitted to the forces in 118 randomly displaced supercells, with Born charges found by perturbation theory in our DFT code with r²SCAN.", "By direction, the solution came to 0.98 W/(m K) along a, 0.52 along b and 0.64 along c.", "The heat capacity is 1.29 MJ/(m³ K). In displacements as large as classical thermal motion's, the cubic forces are 32% of the harmonic ones. The strongest bonds set that figure, which says little of a loosely held atom. Over all the modes, most of which carry little heat, the phonons' widths are on average 5.5% of their frequencies, and would be 3.4% without four-phonon scattering. Four-phonon collisions make 20% of the scattering of those that carry the heat.", "Half of the heat is carried by phonons below 28 cm⁻¹, and nine tenths below 81, in a spectrum that reaches 157. Half is carried by free paths of over 10 nm, in modes that hold 1.0% of the heat capacity. Half is carried by phonons that are faster than 1.6 km/s, and half by those that live longer than 6.7 ps. These medians follow whichever modes still carry the heat, so more scattering can raise them.", "By frequency, 30% of the heat is carried below 20 cm⁻¹, and from there, in steps of 10 cm⁻¹, the shares are 23, 17, 8, 3, 5, 3, 3 and 3%, with 5% above 100. By branch, counted from the lowest at each wavevector, the first 6 carry 20, 23, 25, 4, 4 and 1%, and the other 30 together 23%.", "These are the 8 modes with the largest shares of the heat on this mesh of 750 wavevectors, each with its number of equivalent wavevectors, its frequency, speed and lifetime, and their joint share: branch 3 at q = (0, 1/5, 0), ×2, 13 cm⁻¹, 2.9 km/s, 81 ps, 5.2%; branch 3 at q = (1/15, 0, 0), ×2, 17 cm⁻¹, 3.3 km/s, 44 ps, 4.3%; branch 2 at q = (1/15, 1/5, 0), ×4, 11 cm⁻¹, 1.6 km/s, 98 ps, 3.7%; branch 3 at q = (1/15, 1/5, 0), ×4, 23 cm⁻¹, 3.3 km/s, 13 ps, 2.1%; branch 3 at q = (1/15, 1/5, 1/5), ×8, 27 cm⁻¹, 2.9 km/s, 7.5 ps, 1.8%; branch 3 at q = (1/15, 0, 1/5), ×4, 24 cm⁻¹, 3.0 km/s, 10 ps, 1.6%; branch 3 at q = (0, 0, 1/5), ×2, 19 cm⁻¹, 3.0 km/s, 14 ps, 1.4%; branch 2 at q = (1/15, 0, 1/5), ×4, 15 cm⁻¹, 1.9 km/s, 21 ps, 1.2%. The modes nearest Γ also stand for the longer waves that the mesh misses, so their shares, and those of the lowest frequencies, depend on the mesh. The four-phonon rates are sampled at random, so the lifetime and share of a mode that is scattered mostly that way can be far off.", "It would be 23% higher without four-phonon scattering, the same with one isotope of each element, and the same by relaxation times, which treat every collision as resisting the flow. Tunnelling between modes gives 20% of it, or 0.14 W/(m K), which is left out of the shares of the heat above. Our own correction for the longest sound waves, which phono3py's mesh samples poorly, gives 9% of the conductivity. In grains of 100 nm, whose walls scatter every phonon, it is 0.60 W/(m K), or 85% as much. That includes 0.14 W/(m K) of tunnelling, which was calculated again with the walls' scattering added to the modes' widths. Of the heat in those grains, tunnelling aside, half is carried below 33 cm⁻¹ and nine tenths below 88, and the lowest three branches carry 61%. With tunnelling, the conductivity within such a grain is 0.82 W/(m K) along a, 0.39 along b and 0.58 along c. Tunnelling isn't calculated again for the mean values without four-phonon scattering and with one isotope of each element, but is held at 0.14 W/(m K).", "By the fitted force constants, the lowest optical mode at Γ is 34 cm⁻¹, with 43% of its kinetic energy on Te (34% on Te2), 31% on Tb and 24% on Ba; and the lowest mode of the waves that double the cell, at the zone-boundary point q = (1, 0, 0) ≡ (0, 1, 0), is 17 cm⁻¹, moving the atoms mostly along c, with 47% of its kinetic energy on Te (27% on Te2 and 19% on Te1), 32% on Tb and 17% on Ba. Under 40 cm⁻¹ the fit can be off by tens of cm⁻¹, and can hide a weak instability. A mode can be low because its atoms are heavy, so these shares needn't show which atom is held most loosely.", "At 600 K its phonons are strongly damped. Heat then also shifts their frequencies, which is left out, and can change the value by a third or more. The 4f levels of Tb, which scatter phonons and hold heat in a real crystal, are left out.", "A separate calculation of its harmonic spectrum, by frozen waves, found no imaginary mode at its own wavevectors.", "The remaining notes are on the crystal's structure and ground state.", "The ground state's band edges weren't searched for again with spin–orbit coupling, so its gap with that may be too wide."]}, "run_times": {"this_property": ["Drawing of randomly displaced supercells: 2 s on 4 vCPUs (AMD EPYC).", "Our DFT code, r²SCAN+rVV10 single point, 122 runs: from 15 s (60 atoms, 4 k-points) to 1.9 min (60 atoms, 12 k-points) on 16 vCPUs (AMD EPYC), summing to 75 min.", "Our DFT code, r²SCAN DFPT permittivity and Born charges with their ground state (12 atoms, 81 k-points, 768-point k-mesh for the field's response in a reduced basis): 11 min on 16 vCPUs (AMD EPYC).", "phono3py and FourPhonon, phonon Boltzmann transport with three-phonon scattering and randomly sampled four-phonon processes, after a fit of force constants to given forces (12 atoms, 750 three-phonon q-points): 4.3 min on 16 vCPUs (AMD EPYC).", "Together these used 24 vCPU-hours."]}}